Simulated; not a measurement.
{"formula": "Rb2GdTmS4", "space_group": "P-3m1", "property": "magnetic ground state among collinear orders", "method": {"name": "r²SCAN+rVV10", "program": "our DFT code", "known_error": "On compounds whose moments are Gd's in our tests, it told rightly whether a magnet has a net moment or is an antiferromagnet in 74 of 88, and gave a net moment to 14 of the 68 antiferromagnets. Its competing phases and elements may have used any of our builds. Put on one zero, their energies agreed within 0.13 meV per atom in nine of ten, but about one magnetic run in fifty ended in another state."}, "notes": ["The moments are spins alone, and a site's is that within a sphere whose radius is about 0.4 of its atom's shortest bond.", "Tm is calculated as trivalent, with its 4f electrons held in the core, so their moment and levels are left out. Its PAW file is pslibrary's, regenerated with an added f projector that was set by agreement with VASP.", "Tm's empty 4f level may really lie below the conduction band, and narrow the gap.", "The gap in r²SCAN+rVV10 is usually too narrow, unless a real 4f level lies inside it.", "The nearest spins form triangles, whose three spins can't all be opposed. So a non-collinear order, which this search leaves out, may be lower."], "caution": "Some of these results are doubtful; see the notes after them.", "values": {"magnetic_order_without_the_4f_moments_of_Tm": "antiferromagnetic", "kind_of_order_is_decided_in_this_method": true, "net_moment_without_the_4f_moments_of_Tm_μB_per_formula_unit": 0.0, "site_moments_without_the_4f_moments_of_Tm_μB": {"Gd": [6.97, -6.97]}, "list_of_orders": [{"order": "the ground state's order (spins opposed in 2/3 of the Gd–Gd pairs at 4.03 Å, 2/3 at 6.98 Å and none at 15.23 Å)", "energy_meV_per_magnetic_atom": -1.9}, {"order": "spins opposed in 2/3 of the Gd–Gd pairs at 4.03 Å, 2/3 at 6.98 Å and all at 15.23 Å", "energy_meV_per_magnetic_atom": -1.9}, {"order": "spins opposed in 2/3 of the Gd–Gd pairs at 4.03 Å, 1/3 at 6.98 Å and all at 15.23 Å", "energy_meV_per_magnetic_atom": -1.8}, {"order": "parallel spins", "energy_meV_per_magnetic_atom": 0}]}, "structure": {"cell": {"a": 4.029, "c": 15.231}, "sites": [["Rb", "2d", "1/3", "2/3", 0.2524], ["Gd", "1a", 0, 0, 0], ["Tm", "1b", 0, 0, 0.5], ["S", "2d", "1/3", "2/3", 0.5941], ["S", "2d", "1/3", "2/3", 0.9007]], "relaxed_in": "r²SCAN+rVV10", "starting_structure": "a calculated one from the Open Quantum Materials Database"}, "ground_state": {"method": "r²SCAN+rVV10", "program": "our DFT code", "energy_above_hull_meV_per_atom": 3}, "notes_on_the_results": {"notes": ["By their coarse meshes of k-points, the list's energies can be several meV off.", "Spins are opposed in 2/3 of the Gd–Gd pairs at 4.03 Å. The spins form alternating (100) layers, 3.5 Å apart.", "This is the lowest state found from five collinear starts. The list's distances and energies, per Gd, are from rougher runs with fewer k-points, on the structure relaxed from parallel spins. With the full k-points, and relaxed only where that promised a gain, this state lies 1.7 meV per Gd below parallel spins. Relaxing this order promised next to no gain, so its structure is the one to which the parallel start relaxed. The list leaves out further states, from 0.0 up."]}}